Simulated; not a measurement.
{"formula": "La5Ir2Sb", "space_group": "I4/mcm", "property": "Mössbauer parameters", "of": {"nucleus": "193Ir"}, "method": {"name": "r²SCAN", "program": "dft", "known_error": "These runs use the DFT code's usual PAW data, as the ground state did."}, "notes": ["The hyperfine field rests on the calculated magnetic order, leaves out its orbital and dipolar parts, which can be as large, and isn't given as a value. It has hardly been tested at this nucleus, and may be several times off.", "Spin–orbit coupling is left out, which can move the gradients at and beside Ir and Sb. In our tests it moved some heavy elements' by next to nothing, and Bi's in Bi₂Se₃ by over half.", "The gradients are those of the magnetic state, whose order, uneven filling of the orbitals or slight distortion can give a site a gradient or an asymmetry that the structure's symmetry forbids.", "Where the asymmetry is near 1, the signs and Vzz's axis say little."], "caution": "The crystal's structure or ground state is in some doubt; see the notes after the results.", "structure": {"cell": {"a": 8.178, "c": 13.947}, "sites": [["La", "4c", 0, 0, 0], ["La", "16l", 0.1586, 0.6586, 0.133], ["Ir", "8h", 0.3579, 0.8579, 0], ["Sb", "4a", 0, 0, 0.25]], "relaxed_in": "r²SCAN", "starting_structure": "a calculated one from the Alexandria database"}, "values": {"sites": {"Ir": {"isomer_shift_mm_per_s": 2.56, "quadrupole_splitting_mm_per_s": 0.91, "Vzz_1e21_V_per_m2": 5.15, "asymmetry": 0.97, "Vzz_axis": "along c", "contact_hyperfine_field_T": null}}}, "ground_state": {"method": "r²SCAN", "program": "dft", "energy_above_hull_meV_per_atom": 23, "magnetic_order": "ferromagnetic", "kind_of_order_is_decided_in_this_method": false}, "notes_on_the_results": {"notes": ["The parameters are for atoms at rest. Velocities are for the γ ray of 73 keV. The splitting has the sign of eQVzz, for the ground level's tabulated quadrupole moment Q of +751 mb (Stone, IAEA, INDC(NDS)-0833, 2021).", "At Ir the calculation gives a contact hyperfine field of −1.3 T, counted as positive along the crystal's net spin moment.", "By Löwdin's projections in the DFT code, Ir's d orbitals hold 8.04 electrons, and dxy + dx²−y² − (dxz + dyz)/2 − dz² is −0.03, with z along the axis of Vzz. These counts move charge from anions to cations, so they compare only between sites with like neighbours, and to about 0.03 electron. A positive imbalance makes Vzz more positive, but uneven p orbitals, which aren't counted, often outweigh it.", "The isomer shift is against Ir metal, from the density at the nucleus by a straight line that is fitted to the measured shifts of 7 sites. So few sites make the known error itself unsure, and five of them are complex ions, which we calculated in salts of our own choice.", "The remaining notes are on the crystal's structure and ground state.", "DFT often gives a metal weak moments that the real one lacks, so this one's may not be real."]}, "run_times": {"this_property": ["r²SCAN single point with electric field gradients (16 atoms, 432 k-points, spin-polarised): 3.3 min on 16 vCPUs (Intel Xeon).", "r²SCAN single point with electric field gradients on a coarser k-mesh as a check (16 atoms, 200 k-points, spin-polarised): 12 min on 4 vCPUs (Intel Xeon).", "r²SCAN single point (16 atoms, 200 k-points, spin-polarised): 67 s on 16 vCPUs (AMD EPYC).", "Together these used 2.0 vCPU-hours."]}}